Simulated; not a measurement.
{"formula": "CaBiTaO6", "space_group": "P-31c", "property": "band gap under pressure", "method": {"name": "r²SCAN, from cells of slightly less and more volume with the shape and atoms relaxed, at 0 K", "program": "dft", "known_error": "In our tests of r²SCAN on nine mostly stiff crystals without moments, the gap's dE/d ln V was on average 1.0 eV from the measured one and its dE/dP 7 meV per GPa, though a soft crystal's error per GPa can be many times that."}, "notes": ["The slopes leave out spin–orbit coupling, which can change them.", "The remaining notes are on the crystal's structure and ground state.", "The gap in r²SCAN is typically 20 to 30% too narrow, by our tests."], "values": {"gap_slope_with_pressure_meV_per_GPa": 25.4, "gap_slope_with_log_volume_eV": -2.19, "least_direct_gap_slope_with_log_volume_eV": -2.44, "hydrostatic_bulk_modulus_GPa": 86.2}, "structure": {"cell": {"a": 5.43, "c": 9.923}, "sites": [["Ca", "2b", 0, 0, 0], ["Bi", "2c", "1/3", "2/3", 0.25], ["Ta", "2d", "2/3", "1/3", 0.25], ["O", "12i", 0.0148, 0.3746, 0.6383]], "relaxed_in": "r²SCAN", "starting_structure": "a calculated one from the Alexandria database"}, "ground_state": {"method": "r²SCAN", "program": "dft", "energy_above_hull_meV_per_atom": 100, "band_gap_eV": 2.19, "band_gap_with_spin_orbit_eV": 2.22, "magnetic_order": "none"}, "notes_on_the_results": {"notes": ["With 2% less and more volume (steps of 0.02 in ln V), and the shape and atoms relaxed, the pressure changes by +1.81 and −1.63 GPa, which is a bulk modulus of 86.2 GPa. Each 1% of volume changes a by 0.14% and c by 0.73%.", "The r²SCAN gap changes by +44 meV when squeezed and by −44 meV when stretched, so dE/d ln V is −2.19 eV and dE/dP is 25.4 meV per GPa.", "The least direct gap changes by +49 meV when squeezed and by −49 meV when stretched, so its dE/d ln V is −2.44 eV and its dE/dP is 28.3 meV per GPa."]}, "run_times": {"this_property": ["r²SCAN relaxation in a fixed cell, 5 runs (18 atoms, 196 k-points): from 7 s (2 steps) to 13 s (3 steps) on 16 vCPUs (AMD EPYC), summing to 50 s.", "r²SCAN single point with band energies, 3 runs (18 atoms, 48 k-points, bands at 32 k-points): 15 to 17 s each on 4 vCPUs (AMD EPYC), summing to 48 s.", "Together these used 17 vCPU-minutes."]}}